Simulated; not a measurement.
{"formula": "Sc3AgGa3", "space_group": "C2/m", "property": "orbital make-up of the electronic states", "method": {"name": "r²SCAN, with Löwdin's projections of the states", "program": "our DFT code", "known_error": "In our tests on 61 crystals, our DFT code and VASP agreed within 0.05 eV on a centre and 1 point on a share nine times in ten, but another choice of orbitals often changes a share by 10 to 60% of itself, and typically moves a centre by 0.1 eV, or by 0.3 for an early metal's d and 0.7 for a metal's p."}, "notes": ["Our DFT code projects the states on free atoms' orbitals, made orthogonal by Löwdin's method, and our own script averages over energy, so counts and shares are approximate.", "A shell's centre is the mean energy of the middle 80% of its filled states, over all its element's atoms, and its marks are the means around their 10% and 90% points. Its count includes its share of the bonds, so a formally empty shell has one too.", "Energies are from the Fermi level, and states are counted down to −12 eV, or −17 for Sc 3d, Ga 4s and Ga 4p. A shell may have gaps between its marks, so its centre is a mean and needn't be a level. Weight in a distant band can pull a mark far out, and the centre too.", "Densities of states are of both spins, and are converged to about 5%, except beside narrow peaks and in dips. Those at the Fermi level are averaged over about 0.1 eV, so beside a steep edge they take in its tail.", "The rest of the states lies in shells that aren't named, such as most elements' outer s, or in no orbital, as between the atoms. Most metals' empty p shells aren't projected on, so their neighbours' counts and shares take in part of that weight.", "The d shell of Sc is wide enough to take in part of the neighbours' states, so its weight in the filled states and at the Fermi level can be too high."], "caution": "The crystal's structure or ground state is in some doubt; see the notes after the results.", "values": {"filled_shells": {"Sc 3d": {"electrons_per_atom": 1.7, "centre_eV": -1.48, "lower_mark_eV": -5.3, "upper_mark_eV": -0.2}, "Ag 4d": {"electrons_per_atom": 9.7, "centre_eV": -5.54, "lower_mark_eV": -6.3, "upper_mark_eV": -4.6}, "Ga 4s": {"electrons_per_atom": 1.2, "centre_eV": -6.51, "lower_mark_eV": -8.7, "upper_mark_eV": -2.7}, "Ga 4p": {"electrons_per_atom": 2.7, "centre_eV": -2.31, "lower_mark_eV": -6.2, "upper_mark_eV": -0.5}}, "states_at_the_fermi_level_per_eV_per_atom": 0.66, "mean_states_per_eV_per_atom_in_ranges_from_the_fermi_level": {"−1.5 to 0 eV": 0.69, "−0.3 to 0 eV": 0.55, "0 to 0.3 eV": 0.66, "0 to 1.5 eV": 0.64}, "shares_at_the_fermi_level_percent": {"Sc 3d": 69, "Ga 4p": 22, "Ag 4d": 2, "Ga 4s": 1, "the rest": 6}, "states_at_the_fermi_level_per_eV_per_atom_of_its_element": {"Sc 3d": 1.07, "Ag 4d": 0.085, "Ga 4s": 0.018, "Ga 4p": 0.34}}, "structure": {"cell": {"a": 10.271, "b": 4.203, "c": 13.344, "beta": 109.17}, "sites": [["Sc", "4i", 0.0274, 0, 0.378], ["Sc", "4i", 0.1037, 0, 0.924], ["Sc", "4i", 0.2282, 0, 0.2205], ["Ag", "4i", 0.2625, 0, 0.6054], ["Ga", "4i", 0.3774, 0, 0.4469], ["Ga", "4i", 0.3863, 0, 0.9257], ["Ga", "4i", 0.486, 0, 0.7727]], "relaxed_in": "r²SCAN", "starting_structure": "a calculated one from the Alexandria database"}, "ground_state": {"method": "r²SCAN", "program": "our DFT code", "energy_above_hull_meV_per_atom": 28, "magnetic_order": "ferromagnetic", "kind_of_order_is_decided_in_this_method": false}, "notes_on_the_results": {"notes": ["Within 1.5 eV of the Fermi level the density of states, per eV and atom and averaged over about 0.1 eV, is highest (0.85) at −0.75 eV. Within 1.5 eV of the Fermi level it is lowest (0.50) at −0.20 eV.", "The remaining notes are on the crystal's structure and ground state.", "The magnetic order is undecided, since the lowest states are too close to rank with confidence. DFT often gives a metal weak moments that the real one lacks, so this one's may not be real."]}, "run_times": {"this_property": ["Our DFT code, r²SCAN single point with density of states (14 atoms, 9×9×9 k-mesh, 17×17×17 k-mesh for the density of states, spin-polarised): 7.7 min on 16 vCPUs (AMD EPYC)."]}}